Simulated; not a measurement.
{"formula": "BaNi2Si2", "space_group": "I4/mmm", "property": "plasma frequency and Fermi velocity", "method": {"name": "r²SCAN", "program": "The DFT code and BoltzTraP2 26.3.1", "known_error": "In our tests on 28 metals, its plasma frequencies missed the measured ones by 13% in the median and were mostly too high, most of all in the magnets Fe and FeSn, at 1.7 and 2.6 times the measured."}, "notes": ["BoltzTraP2 interpolated the bands from 525 irreducible k-points. The sums over the Fermi surface are at 300 K, without spin–orbit coupling. The plasma frequency is Drude's, unscreened. All electrons are taken to have one mean free path λ, which isn't calculated. Correlations that make electrons heavier are left out."], "values": {"plasma_frequency_eV": 4.84, "rms_fermi_velocity_1e5_m_per_s": 6.1, "resistivity_times_mean_free_path_1e-16_ohm_m2": 13.3, "lowest_plasma_frequency_eV": 3.45, "highest_plasma_frequency_eV": 5.4, "resistivity_times_mean_free_path_along_best_axis_1e-16_ohm_m2": 10.6, "resistivity_times_mean_free_path_along_worst_axis_1e-16_ohm_m2": 26.6}, "structure": {"cell": {"a": 4.075, "c": 11.721}, "sites": [["Ba", "2a", 0, 0, 0], ["Ni", "4d", 0, 0.5, 0.25], ["Si", "4e", 0, 0, 0.3328]], "relaxed_in": "r²SCAN", "starting_structure": "a calculated one from the Alexandria database"}, "ground_state": {"method": "r²SCAN", "program": "dft", "energy_above_hull_meV_per_atom": 77, "magnetic_order": "none"}, "notes_on_the_results": {"notes": ["The plasma frequency is 5.40 eV in the ab plane and 3.45 along c, with a root mean square of 4.84. On their own k-mesh, these sums have 0.47 states per eV and atom at the Fermi level.", "The resistivity times λ is 10.6 × 10⁻¹⁶ Ω m² in the ab plane and 26.6 along c, with a harmonic mean of 13.3.", "The remaining notes are on the crystal's structure and ground state.", "The crystal lies 77 meV per atom above another structure of this formula, a measured one (COD 7221340) in space group Cmcm."]}, "run_times": {"this_property": ["r²SCAN single point with band energies, 4 runs (5 atoms, 512 k-points): from 10 s (bands at 87 k-points) to 33 s (bands at 320 k-points) on 4 vCPUs (Intel Xeon), summing to 97 s.", "r²SCAN single point with band energies (5 atoms, 512 k-points, bands at 525 k-points): 10 s on 16 vCPUs (Intel Xeon).", "BoltzTraP2, band interpolation and Boltzmann transport, 3 runs (5 atoms, 5 bands): from 8 s (187 irreducible k-points) to 11 s (87 irreducible k-points) on 4 vCPUs (AMD EPYC), summing to 27 s.", "Together these used 11 vCPU-minutes."]}}